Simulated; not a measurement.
{"subject": "Diffusion of one Ni adatom at a B step (with a triangular microfacet) of Zn(0001)", "series": ["Adatoms at a B step (with a triangular microfacet) of Zn(0001), in which the adatom changes", "Ni adatoms at a B step (with a triangular microfacet) of metals' close-packed faces, in which the substrate's metal changes"], "substrate": "The cell has Zn₁₀₈ and one adatom, in 7.78 × 18.63 Å at 90°, and is 25.9 Å high. It was cut from the hcp crystal (a = 2.594 Å in r²SCAN+rVV10, and r²SCAN+rVV10's c/a of 1.881), with close-packed rows along x, and its lowest 54 atoms are held. The slab is the vicinal (1 0 -1 8) face, whose straight steps have no kinks and lie only four or five rows apart. The clean slab was relaxed in each semilocal method, also from one random shake, which found nothing lower by over 0.02 eV. No other reconstruction was tried, whatever the real face does.", "method": {"r²SCAN+rVV10": "Plane-wave PAW in the DFT code, with a cutoff of 510 eV (the middle of a smooth one), 4 × 2 k-points shifted off Γ, Gaussian smearing of 0.15 eV extrapolated to zero, and a dipole correction. Spin is collinear, with a free moment. Each site and saddle is converged to 0.03 eV/Å on DFT's own forces, and each saddle's DFT curvature along its path is negative or nearly zero, unless a doubt says otherwise. Forces had an SCF tolerance of 1e-6 eV an atom, which is looser than the default. Each energy had the default, and the program's search for lower electronic states.", "PBEsol": "Converged in the same way at its own lattice constant (+0.1%), with a cutoff of 420 eV. Its points began at r²SCAN+rVV10's, and it had no search of its own for other sites or paths.", "RPBE": "Converged in the same way at its own lattice constant (+3.2%), with a cutoff of 420 eV. Its points began at r²SCAN+rVV10's, and it had no search of its own for other sites or paths.", "search": "The learned potential PET-OMat-S v1.0.0 and then PET-OMAD-S v1.0.0, corrected to this case's 20 r²SCAN+rVV10 points, proposed the structures. From 18 unlike places it found 1 site and traced 1 path between sites. Exchange with the surface's atoms isn't covered. Every energy here is DFT's, but which sites a saddle joins, and the stability of each point in other directions, rest on that corrected potential.", "left_out": "The energies have no zero-point or thermal part, and no spin–orbit coupling. The cell is neutral, and the surface has no defects but those named."}, "known_errors": ["Against 5 measured barriers along steps, r²SCAN+rVV10's median error is 35% (0.27 eV), and against 10 measured Ehrlich–Schwoebel barriers it is 0.15 eV (120% of their mean size), with 0.68 eV the worst. PBEsol's are 39% and 136%, and RPBE's 30% and 98%. Always guessing the median measured value would err by 18% and 0.05 eV (44%), so both miss our marks. It was noticed afterwards that one measured descent probably counts from a trap at the step's brink. Counted so, r²SCAN+rVV10's median error falls to 0.10 eV (85%), which still misses. Real steps have kinks, at which descent can be easier. On flat faces, mostly of metals, r²SCAN+rVV10's barriers have a median error of 26% against 87 measurements, which misses our mark of 20%.", "Against 26 measured adsorption energies of metal atoms, nearly all on metals, r²SCAN+rVV10's median error is 26% (0.53 eV; always guessing the measured median gives 15%), and it binds too strongly in 21. That misses our mark of 10%.", "A harder search from other starts, begun on another potential, was made for 7 random cases of this sort (1 slower one had not ended, and may do worse). It changed none of 27 barriers by over 0.03 eV, and 1 more had a value in only one of the searches. Rearranged structures are only met by chance, and it met one over 0.1 eV below the usual search's lowest in none of those cases.", "In 4 random cases at steps, one more layer with a finer k-mesh and more vacuum changed barriers by a mean of 0.02 eV (4% of their mean size) and at most 0.05 eV, and adsorption energies by a mean of 0.01 eV (1% or less of their mean size) and at most 0.01 eV. It changed one case's Ehrlich–Schwoebel barriers by more, from +0.09 to -0.06 eV by a hop, and from -0.07 to -0.16 by exchange. Wider terraces weren't tried. "], "meanings": "An adsorption energy is from the clean slab and the free atom, and is negative where the atom binds. The terrace's hop runs along the step, between the first and second rows behind the edge's own. A barrier for descending counts from the lowest site at the brink, or from the terrace's if the brink has none. An Ehrlich–Schwoebel barrier is the descent's saddle less that of the terrace's hop. In an exchange the adatom takes the place of an atom of the edge, and pushes it out to the step's foot. Exchange on the terrace and along the foot isn't covered, though on some (100) faces it is the terrace's easier move.", "doubts": ["Some of these results are doubtful; see the notes after them."], "energies_eV": {"barrier for hopping along the step's foot": {"r²SCAN+rVV10": 0.155, "PBEsol": 0.194, "RPBE": 0.249}, "adsorption energy at the step's foot": {"r²SCAN+rVV10": -4.053, "PBEsol": -4.775, "RPBE": -3.669}, "adsorption energy in the rearranged structure": {"r²SCAN+rVV10": -4.502}}, "not_found": ["r²SCAN+rVV10 has no barrier for hopping on the terrace, as its search found no stable site or no path for that.", "r²SCAN+rVV10 has no barrier for descending by a hop, as its search found no stable site or no path for that."], "agreement_between_methods": ["The barrier for hopping along the step's foot spans 0.094 eV among these 3 methods, or 47% of their mean size.", "The adsorption energy at the step's foot spans 1.106 eV among these 3 methods, or 27% of their mean size.", "They agree on the sign of each energy that more than one of them gives."], "rates_per_second": {"about": "At 25, 100, 250 and 400 °C, for crossing one copy of that saddle from the site that its barrier counts from, by transition-state theory with no tunnelling or recrossing. The prefactors haven't been checked against measurements, and an error of 0.1 eV in a barrier changes a rate 49-fold at 25 °C and 5.6-fold at 400 °C.", "hopping along the step's foot": {"prefactor": "6.2e12, 7.8e12, 1.1e13, 1.4e13 (assumed to be kT/h, so these rates may be tenfold off or more)", "note": "The barrier is under 3 kT from 400 °C in r²SCAN+rVV10. The motion is then no longer by separate hops, and the rate is only a scale.", "r²SCAN+rVV10": "1.5e10, 6.3e10, 3.5e11, 9.7e11", "PBEsol": "3.3e9, 1.9e10, 1.5e11, 4.9e11", "RPBE": "3.8e8, 3.4e9, 4.4e10, 1.9e11", "fastest_over_slowest": "39, 19, 8, 5.1"}}, "sites_and_saddles_in_r²SCAN+rVV10": {"site at the step's foot": {"nearest_neighbours_A": "1 Zn at 2.24, 2 Zn at 2.40, 2 Zn at 2.46, 1 Zn at 2.69", "distance_beyond_the_edge's_row_A": 1.59, "height_over_the_edge's_row_A": -0.66, "most_displaced_atom_of_the_slab": "Zn, by 0.70 Å", "adatom's_Bader_charge_e": -0.27, "adatom's_Hirshfeld_moment_muB": 0.0, "change_in_the_work_function_eV": 0.03, "atoms_around_the_adatom_A": "Ni 0.00 0.00 0.00; Zn 0.00 -0.33 -2.22; Zn 1.27 -1.95 0.56; Zn -1.27 -1.95 0.56; Zn -1.29 1.83 -1.02; Zn 1.29 1.83 -1.03; Zn 2.51 -0.34 -0.91; Zn -2.51 -0.34 -0.91; Zn 1.33 -2.52 -2.29; Zn -1.33 -2.52 -2.29; Zn 0.00 3.98 -0.57; Zn 0.00 -4.04 -0.18; Zn 0.00 1.73 -3.72"}, "saddle along the step's foot": {"nearest_neighbours_A": "1 Zn at 2.31, 1 Zn at 2.32, 1 Zn at 2.38, 1 Zn at 2.39, 2 Zn at 2.57", "distance_beyond_the_edge's_row_A": 1.93, "height_over_the_edge's_row_A": -0.66, "most_displaced_atom_of_the_slab": "Zn, by 1.04 Å, with its neighbours 1 Ni at 2.39, 1 Zn at 2.58, 1 Zn at 2.61, 2 Zn at 2.63, 1 Zn at 2.72, 1 Zn at 2.73 Å", "adatom's_Bader_charge_e": -0.29, "adatom's_Hirshfeld_moment_muB": 0.0, "change_in_the_work_function_eV": -0.02, "adatom's_rough_share_of_the_motion_along_the_path": 0.05, "atoms_around_the_adatom_A": "Ni 0.00 0.00 0.00; Zn 0.64 -2.20 0.36; Zn 0.56 1.55 -1.63; Zn -0.87 -0.64 -2.12; Zn -2.17 0.95 -0.34; Zn -1.89 -1.72 0.15; Zn 1.71 -0.76 -1.75; Zn 3.01 1.09 -0.66; Zn -0.84 3.20 -0.40; Zn 3.21 -1.92 0.12; Zn 0.48 -2.90 -2.46; Zn 1.82 3.36 -0.47; Zn -3.45 -0.69 -1.94; Zn -0.82 1.44 -3.82"}, "rearranged structure": {"nearest_neighbours_A": "1 Zn at 2.31, 1 Zn at 2.40, 2 Zn at 2.50, 2 Zn at 2.52, 2 Zn at 2.54", "distance_beyond_the_edge's_row_A": 2.25, "height_over_the_edge's_row_A": -0.68, "most_displaced_atom_of_the_slab": "Zn, by 1.91 Å, with its neighbours 2 Zn at 2.47, 1 Zn at 2.52, 1 Ni at 2.54, 1 Zn at 2.64, 1 Zn at 2.69, 1 Zn at 2.73 Å", "adatom's_Bader_charge_e": -0.35, "adatom's_Hirshfeld_moment_muB": 0.0, "change_in_the_work_function_eV": -0.02, "atoms_around_the_adatom_A": "Ni 0.00 0.00 0.00; Zn 0.00 1.35 -1.87; Zn 0.00 -2.40 0.15; Zn 1.28 2.13 0.28; Zn -1.28 2.13 0.28; Zn -1.31 -0.98 -1.92; Zn 1.31 -0.97 -1.93; Zn 2.53 0.00 0.21; Zn -2.53 0.00 0.21; Zn -2.59 -2.47 0.15; Zn 2.59 -2.47 0.15; Zn 0.00 -3.21 -2.53; Zn 0.00 4.10 -0.71"}}, "clean_surface": {"work_function_eV": {"r²SCAN+rVV10": 4.28, "PBEsol": 4.26, "RPBE": 3.95}}, "free_atom": {"moment_muB": {"r²SCAN+rVV10": 2.0, "PBEsol": 2.0, "RPBE": 2.0}}, "notes_on_the_results": {"doubts": ["r²SCAN+rVV10 converged on a lower minimum than the one given, which the search's last paths don't include, so it may have missed a lower site.", "The search met a structure in which the atom has gone beneath the surface, or displaced or reacted with its atoms, and which is 0.45 eV lower in r²SCAN+rVV10. So any barriers are those of a metastable adatom, and the barrier to that structure, which wasn't calculated, may be lower.", "At the rearranged structure an atom far from the adatom has moved by 1.4 Å, so its energy probably depends on the cell's size."]}, "run_times": ["r²SCAN+rVV10 relaxation of a bulk metal in the DFT code (2 atoms): 10 s on 8 vCPUs (AMD EPYC).", "r²SCAN+rVV10 relaxation of a clean slab (108 atoms): 412 s on 16 vCPUs (AMD EPYC).", "search for sites and paths on the learned potential PET-OMat-S v1.0.0 (109 atoms): 194 s on 8 vCPUs (Intel Xeon).", "r²SCAN+rVV10 single points that steer the search in the DFT code, 4 runs (109 atoms): 23 to 34 s each on one H100.", "search for sites and paths on the learned potential PET-OMAD-S v1.0.0, corrected to the DFT points so far, 4 runs (109 atoms): 95 to 232 s each on 8 vCPUs (AMD EPYC, Intel Xeon).", "r²SCAN+rVV10 points that settle a minimum, and its search for lower states, in the DFT code, 3 runs (109 atoms): 37 to 47 s each on one H100.", "r²SCAN+rVV10 points that settle a saddle, and its search for lower states, in the DFT code, 2 runs (109 atoms): 68 to 69 s each on one H100.", "r²SCAN+rVV10 single point of a clean slab, with the search for lower states, in the DFT code (108 atoms): 24 s on one H100.", "r²SCAN+rVV10 states of a free atom in the DFT code (1 atoms): 150 s on 8 vCPUs (AMD EPYC).", "PBEsol relaxation of a bulk metal in the DFT code (2 atoms): 8 s on 8 vCPUs (AMD EPYC).", "PBEsol relaxation of a clean slab, 2 runs (108 atoms): 30 to 215 s each on 16 vCPUs (AMD EPYC).", "PBEsol single point of a clean slab, with the search for lower states, in the DFT code (108 atoms): 244 s on 16 vCPUs (AMD EPYC).", "PBEsol states of a free atom in the DFT code (1 atoms): 58 s on 8 vCPUs (AMD EPYC).", "PBEsol points that settle a minimum, and its search for lower states, in the DFT code (109 atoms): 31 s on one H100.", "PBEsol points that settle a saddle, and its search for lower states, in the DFT code (109 atoms): 39 s on one H100.", "RPBE relaxation of a bulk metal in the DFT code (2 atoms): 8 s on 8 vCPUs (AMD EPYC).", "RPBE relaxation of a clean slab, 2 runs (108 atoms): 67 to 287 s each on 16 vCPUs (AMD EPYC).", "RPBE single point of a clean slab, with the search for lower states, in the DFT code (108 atoms): 259 s on 16 vCPUs (AMD EPYC).", "RPBE states of a free atom in the DFT code (1 atoms): 18 s on 8 vCPUs (AMD EPYC).", "RPBE points that settle a minimum, and its search for lower states, in the DFT code (109 atoms): 40 s on one H100.", "RPBE points that settle a saddle, and its search for lower states, in the DFT code (109 atoms): 74 s on one H100."]}